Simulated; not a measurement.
{"formula": "Sr2HfVO6", "space_group": "C2/m", "property": "electronic permittivity and Born charges", "method": {"name": "HSE06 perturbation theory, with the ions held, on the structure from r²SCAN+U (U = 1 eV on V), in its magnetic order and averaged over that order's domains", "program": "dft", "known_error": "In our tests of HSE06 on 15 magnetic insulators, beside four in which it gave no value or didn't finish, the electronic permittivity was typically 6% from the measured one, and no crystal's mean error was much over 10%, except in two compounds of Eu, whose values were 20 and 51% too high."}, "notes": ["The indices and the reflectance, at normal incidence, hold well below the gap and above the vibrations, and the polarisability is by Clausius and Mossotti's relation. A single permittivity is a mean over directions, and the single index and the reflectance follow from the mean electronic permittivity. The principal indices are listed lowest first, and the birefringence is their spread.", "Tensors have x along a and y in the plane of a and b, and a Born tensor is that of the atom at its site's listed position, with a row for each direction of the field. An element's sites are numbered in the structure's order.", "The structure's stability wasn't tested in HSE06.", "The values leave out spin–orbit coupling.", "The remaining notes are on the crystal's structure and ground state.", "r²SCAN+U can choose the wrong magnetic order, or give one to a crystal that really has none.", "A U can give moments to a compound with one d electron that really has none, as it does the metal SrVO₃, and VO₂, whose ions really pair."], "caution": "Some of these results are doubtful; see the notes after them.", "values": {"electronic_permittivity": 4.63, "refractive_index": 2.15, "principal_refractive_indices": [2.125, 2.134, 2.192], "birefringence": 0.067, "reflectance_below_the_gap": 0.133, "electronic_polarisability_Å3_per_formula_unit": 16.4, "electronic_permittivity_tensor": [[4.8, 0, -0.04], [0, 4.55, 0], [-0.04, 0, 4.52]], "born_charges_e": [{"site": "Sr", "mean": 2.53, "tensor": [[2.52, 0, -0.04], [0, 2.59, 0], [-0.01, 0, 2.47]]}, {"site": "Hf", "mean": 6.24, "tensor": [[6.42, 0, 0.4], [0, 6.16, 0], [-0.48, 0, 6.15]]}, {"site": "V", "mean": 5.96, "tensor": [[6.97, 0, -0.51], [0, 5.4, 0], [0.07, 0, 5.5]]}, {"site": "O1", "mean": -2.79, "tensor": [[-1.91, 0, 0.02], [0, -4.72, 0], [0.04, 0, -1.74]]}, {"site": "O2", "mean": -2.81, "tensor": [[-1.93, 0, -0.09], [0, -1.79, 0], [0.01, 0, -4.72]]}, {"site": "O3", "mean": -3.02, "tensor": [[-5.37, 0, 0.17], [0, -1.86, 0], [0.15, 0, -1.84]]}]}, "structure": {"cell": {"a": 7.81, "b": 8.077, "c": 5.576, "beta": 134.39}, "sites": [["Sr", "4g", 0, 0.2492, 0], ["Hf", "2c", 0, 0, 0.5], ["V", "2d", 0, 0.5, 0.5], ["O", "4h", 0, 0.2549, 0.5], ["O", "4i", 0.2183, 0, 0.0109], ["O", "4i", 0.3004, 0, 0.5739]], "relaxed_in": "r²SCAN+U (U = 1 eV on V)", "starting_structure": "a calculated one from the Alexandria database"}, "ground_state": {"method": "r²SCAN+U", "program": "dft", "energy_above_hull_meV_per_atom": 22, "magnetic_order": "antiferromagnetic"}, "notes_on_the_results": {"notes": ["Where the gap without exact exchange is narrow or closed, as it is here, HSE06's electronic permittivity can be far off.", "The remaining notes are on the crystal's structure and ground state.", "The crystal's relaxation began in space group P-1 with 10 atoms in the primitive cell, and ended within 0.03 Å of the higher symmetry of space group C2/m."]}, "run_times": {"this_property": ["HSE06 single point (20 atoms, 36 k-points, spin-polarised): 33 min on 16 vCPUs (AMD EPYC).", "HSE06 DFPT permittivity and Born charges with their ground state (20 atoms, 36 k-points, further k-points of its own for the field's response, spin-polarised): 11 min on 32 vCPUs (AMD EPYC).", "Together these used 14 vCPU-hours."]}}